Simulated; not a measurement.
{"formula": "Y5PtCu4", "space_group": "P4/mmm", "property": "Bader charges", "method": {"name": "r²SCAN, with Bader's analysis of the density", "program": "our DFT code", "known_error": "In our tests on over 100 crystals, our DFT code's and VASP's mean charges of an element differed by 0.01 e in the median, and by about 0.3 e at most, in perchlorates, where our DFT code's match a calculation with all the electrons."}, "notes": ["Sites are numbered by element in the order of the structure's list, and are given only where an element's atoms differ by 0.05 e or more.", "A Bader charge is not an oxidation state: in a salt it's usually smaller, and in an alloy it also counts how the atoms share the space.", "Our own script averages the atoms' charges, and gives any maximum of the density on a bond between two like atoms of a non-metal or metalloid to those atoms.", "Electrons between the atoms, as in an electride, count as an atom's unless the density has a maximum there.", "The values leave out spin–orbit coupling."], "structure": {"cell": {"a": 3.471, "c": 17.333}, "sites": [["Y", "1a", 0, 0, 0], ["Y", "2g", 0, 0, 0.2001], ["Y", "2g", 0, 0, 0.4007], ["Pt", "1d", 0.5, 0.5, 0.5], ["Cu", "2h", 0.5, 0.5, 0.0992], ["Cu", "2h", 0.5, 0.5, 0.2988]], "relaxed_in": "r²SCAN", "starting_structure": "a calculated one from the Alexandria database"}, "values": {"mean_charges_e": {"Y": 1.56, "Pt": -1.92, "Cu": -1.47}, "charges_of_unlike_sites_e": {"Y1": 1.51, "Y2": 1.51, "Y3": 1.64, "Cu1": -1.5, "Cu2": -1.44}, "mean_basin_volumes_Å3": {"Y": 16.2, "Pt": 28.7, "Cu": 24.7}}, "ground_state": {"method": "r²SCAN", "program": "our DFT code", "energy_above_hull_meV_per_atom": 46, "magnetic_order": "none"}, "run_times": {"this_property": ["Our DFT code, r²SCAN single point with Bader charges (10 atoms, 392 k-points): 31 s on 4 vCPUs (AMD EPYC)."]}}